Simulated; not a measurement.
{"formula": "MnGa", "space_group": "P4/mmm", "property": "thermal expansion", "method": {"name": "the quasi-harmonic approximation to first order (Grüneisen's relation), by finite displacements in r²SCAN", "program": "The DFT code for the forces and stresses, with our own scripts for the phonons and their sums", "known_error": "In our test of r²SCAN on 24 metals, mostly elements, the mean coefficient near 300 K was typically 10% from the measured one, and nine in ten were within 27%, while along an axis r²SCAN and PBEsol differed by up to 7 × 10⁻⁶/K in seven metals, and by 17 in a layered one."}, "notes": ["The phonons are frozen waves at 12 special wavevectors, in supercells of up to 16 atoms, with the crystal pulled and pushed by up to 0.8%.", "The modes and the stiffness are kept as at 0 K, so above 300 K a real crystal's coefficient usually rises further than these do.", "The full quasi-harmonic approximation, which lets the crystal soften as it swells, is no surer than the first order. Here the full approximation takes each frequency as a straight line in the strain. In our test on seven cubic crystals, a fifth to a third of its rise over the first-order value came from that simplification.", "The listed modes are at the volume of 0 K, and their Grüneisen parameters are for pressure from all sides. A single mode's is less sure than a group's, above all at a low frequency.", "In a metal the axes are much less sure than their mean.", "Left out are defects, melting and other changes of phase, and any anharmonicity beyond the modes' shift with strain.", "The spins are held in their order of 0 K at every temperature, so the change of volume as that order is lost, as in Invar, is left out too, as is their heat capacity.", "Heat's excitation of an ion's low-lying d or f levels isn't calculated, so where such levels are unequally filled the axes can be far off.", "In our test of r²SCAN on magnetic metals, the mean coefficient was 1% too high for Fe, 18% too high for Co, 19% too low for Ni (against values from memory), and 2.4 times the measured one for Cr, which is near its Néel point.", "A mean coefficient is over the directions, and at one temperature unless a range is named. The bulk moduli are Reuss's bound. Those at 0 and 300 K are the static lattice's at those temperatures' volumes, so they have only the softening that comes from swelling. The modes are grouped by frequency, and their Grüneisen parameters are weighted by heat capacity. Those, the thermal pressures and any compliances are at the volume of 0 K with zero-point motion, and the mean coefficient is the thermal pressure over three times the modulus there.", "Wavevectors q are in the reciprocal axes of the conventional cell.", "The remaining notes are on the crystal's structure and ground state.", "r²SCAN can give a metal moments that are too large, or that the real one lacks, and can choose the wrong order.", "r²SCAN's large moments on Mn made several metals' volumes over 5% too large in our tests."], "caution": "Some of these results are doubtful; see the notes after them.", "structure": {"cell": {"a": 2.78, "c": 3.654}, "sites": [["Mn", "1a", 0, 0, 0], ["Ga", "1d", 0.5, 0.5, 0.5]], "relaxed_in": "r²SCAN", "starting_structure": "a calculated one from the Materials Project"}, "values": {"mean_linear_expansion_at_300_K_1e-6_per_K": 16.8, "expansion_by_axis_at_300_K_1e-6_per_K": {"a": 18.8, "b": 18.8, "c": 12.8}, "thermal_pressure_by_axis_at_300_K_MPa_per_K": {"a": 5.1, "b": 5.1, "c": 4.3}, "compliances_at_0_K_per_TPa": {"S11 + S12": 6.04, "S13": -2.8, "S33": 9.6}, "mean_linear_expansion_by_temperature_1e-6_per_K": {"100 K": 10.9, "200 K": 15.6, "300 K": 16.8, "400 K": 17.3, "500 K": 17.5, "700 K": 17.8, "1000 K": null, "1300 K": null}, "mean_linear_expansion_from_300_to_1000_K_1e-6_per_K": null, "fully_quasi_harmonic_expansion_at_300_K_1e-6_per_K": 18.6, "electrons_part_of_expansion_1e-6_per_K": 0.1, "mean_gruneisen_parameter_at_300_K": 1.73, "mean_frequency_by_third_of_the_modes_cm-1": {"lowest": 116, "middle": 166, "highest": 220}, "gruneisen_parameter_by_third_of_the_modes": {"lowest": 1.6, "middle": 1.7, "highest": 1.9}, "part_of_mean_expansion_by_third_of_the_modes_1e-6_per_K": {"lowest": 5.1, "middle": 5.6, "highest": 6.0}, "thermal_pressure_at_300_K_MPa_per_K": 4.8, "zero_point_swelling_percent_of_volume": 0.65, "volume_at_300_K_Å3_per_atom": 14.36, "density_at_300_K_g_per_cm3": 7.21, "static_bulk_modulus_GPa": 99, "bulk_modulus_at_0_K_GPa": 96, "bulk_modulus_at_300_K_GPa": 91, "heat_capacity_at_constant_pressure_at_300_K_J_per_K_mol_atoms": 24.5, "specific_heat_at_300_K_J_per_g_K": 0.392, "electrons_part_of_heat_capacity_J_per_K_mol_atoms": 0.3, "calculated_wavevectors": [{"at": "q = (0, 0, 1/8)", "percent_of_zone": 3.1, "modes_as_cm-1_and_gruneisen_parameter": [[37, 2.2], [37, 2.2], [50, 1.5], [179, 2.0], [179, 2.0], [226, 2.06]]}, {"at": "q = (0, 0, 3/8)", "percent_of_zone": 3.1, "modes_as_cm-1_and_gruneisen_parameter": [[102, 2.1], [102, 2.1], [131, 1.9], [152, 2.1], [152, 2.1], [197, 2.01]]}, {"at": "q = (1/4, 0, 1/8)", "percent_of_zone": 12.5, "modes_as_cm-1_and_gruneisen_parameter": [[86, 1.4], [89, 1.6], [149, 1.9], [164, 2.0], [194, 1.9], [226, 1.93]]}, {"at": "q = (1/4, 0, 3/8)", "percent_of_zone": 12.5, "modes_as_cm-1_and_gruneisen_parameter": [[95, 0.9], [117, 1.6], [139, 1.7], [150, 1.9], [197, 2.03], [227, 1.9]]}, {"at": "q = (1/2, 0, 1/8)", "percent_of_zone": 6.2, "modes_as_cm-1_and_gruneisen_parameter": [[128, 1.7], [131, 1.9], [157, 1.6], [157, 2.0], [206, 2.08], [236, 1.73]]}, {"at": "q = (1/2, 0, 3/8)", "percent_of_zone": 6.2, "modes_as_cm-1_and_gruneisen_parameter": [[110, 1.1], [130, 1.6], [139, 0.9], [148, 1.6], [233, 2.04], [251, 1.85]]}, {"at": "q = (1/4, 1/4, 1/8)", "percent_of_zone": 12.5, "modes_as_cm-1_and_gruneisen_parameter": [[120, 1.7], [123, 1.7], [159, 1.6], [193, 1.88], [209, 1.94], [213, 1.96]]}, {"at": "q = (1/4, 1/4, 3/8)", "percent_of_zone": 12.5, "modes_as_cm-1_and_gruneisen_parameter": [[98, 1.1], [139, 1.3], [147, 1.9], [187, 2.08], [209, 1.91], [215, 1.88]]}, {"at": "q = (1/2, 1/4, 1/8)", "percent_of_zone": 12.5, "modes_as_cm-1_and_gruneisen_parameter": [[151, 1.4], [157, 1.6], [162, 1.6], [186, 1.91], [223, 1.97], [241, 1.83]]}, {"at": "q = (1/2, 1/4, 3/8)", "percent_of_zone": 12.5, "modes_as_cm-1_and_gruneisen_parameter": [[121, 1.6], [150, 1.2], [163, 1.7], [184, 1.83], [223, 1.97], [241, 1.86]]}, {"at": "q = (1/2, 1/2, 1/8)", "percent_of_zone": 3.1, "modes_as_cm-1_and_gruneisen_parameter": [[164, 1.4], [165, 1.5], [165, 1.5], [205, 1.8], [241, 2.05], [241, 2.05]]}, {"at": "q = (1/2, 1/2, 3/8)", "percent_of_zone": 3.1, "modes_as_cm-1_and_gruneisen_parameter": [[156, 2.0], [165, 1.6], [182, 1.81], [182, 1.81], [226, 1.96], [226, 1.96]]}]}, "ground_state": {"method": "r²SCAN", "program": "dft", "energy_above_hull_meV_per_atom": 0, "magnetic_order": "antiferromagnetic"}, "notes_on_the_results": {"notes": ["As a check, a set that samples the zone more coarsely (6 special wavevectors, in supercells of up to 16 atoms) gives a mean coefficient of 16.4 × 10⁻⁶/K and a mean Grüneisen parameter of 1.69. Along an axis the two sets' coefficients differ by up to 0.8 × 10⁻⁶/K. Both sets were chosen by the learned potential PET-OMat, which gives 20.8 × 10⁻⁶/K for the mean coefficient, on a structure that the potential relaxed and DFT didn't.", "By 1000 K its length along an axis has changed by over 1.7%, beyond which this first-order theory isn't trusted. At face value, and if the crystal stays solid, its mean coefficients in 10⁻⁶/K are 18.1 at 1000 K, 18.3 at 1300 K and an average of 17.7 from 300 to 1000 K, none of which is counted as a result.", "In the coarser set of wavevectors, the Grüneisen parameters of the groups of modes differ by up to 0.10, and their mean frequencies by up to 2%.", "No mode at these wavevectors has a negative Grüneisen parameter.", "In DFT the crystal has no imaginary mode at the wavevectors that were calculated for these numbers, near the volume that zero-point motion gives it. The electrons are smeared by 0.25 eV, which can hide an instability that comes from states near the Fermi level. The crystal is stable throughout the zone in the learned potential PET-OMat, on a structure that the potential relaxed and DFT didn't.", "A separate calculation of its harmonic spectrum, by frozen waves, found no imaginary mode at its own wavevectors.", "The remaining notes are on the crystal's structure and ground state.", "Against the structure on which the magnetic orders were first compared, the lowest one's relaxation strains the crystal by up to 3.6%."]}, "run_times": {"this_property": ["The learned potential PET-OMat, relaxation, and quasi-harmonic phonons in supercells (2-atom unit cell): 34 s on 4 vCPUs (AMD EPYC).", "r²SCAN single point, 10 runs (4 atoms, 3,888 k-points, spin-polarised): 21 to 41 s each on 4 vCPUs (AMD EPYC), summing to 4.9 min.", "r²SCAN single point, 104 runs (16 atoms, spin-polarised): from 18 s (108 k-points) to 67 s (144 k-points) on 16 vCPUs (AMD EPYC), summing to 72 min.", "Together these used 20 vCPU-hours."]}}